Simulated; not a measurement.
{"formula": "La2Be2GeO7", "space_group": "P-42_1m", "property": "refractive index and optical absorption", "method": {"name": "r²SCAN by independent particles, moved to HSE06's gap, without excitons, local fields, phonons or spin–orbit coupling", "program": "dft", "known_error": "In our tests on 54 crystals with direct gaps over 1.2 eV, it missed the refractive index measured below the gap by 3% on average, while Abbe numbers were about a quarter too high, and absorption near the edge was often only half the measured."}, "notes": ["r²SCAN misplaces the f levels of La, so the transitions from or to them are unreliable.", "The remaining notes are on the crystal's structure and ground state.", "The gap in r²SCAN is typically 20 to 30% too narrow, by our tests."], "structure": {"cell": {"a": 7.682, "c": 4.959}, "sites": [["La", "4e", 0.1608, 0.6608, 0.498], ["Be", "4e", 0.3672, 0.8672, 0.0372], ["Ge", "2a", 0, 0, 0], ["O", "2c", 0, 0.5, 0.8357], ["O", "4e", 0.3577, 0.8577, 0.7191], ["O", "8f", 0.077, 0.1735, 0.803]], "relaxed_in": "r²SCAN", "starting_structure": "a measured one from the Crystallography Open Database"}, "values": {"refractive_index_at_long_wavelengths": 1.86, "electronic_permittivity": 3.46, "refractive_index_at_589_nm": 1.89, "refractive_index_at_589_nm_by_polarisation": {"across c": 1.9, "along c": 1.86}, "birefringence_at_long_wavelengths": 0.035, "birefringence_at_589_nm": 0.037, "abbe_number": 52, "onset_of_direct_absorption_at_1_per_μm_eV": 6.3, "onset_above_band_gap_eV": 0.34, "onset_of_direct_absorption_at_10_per_μm_eV": 6.83, "direct_absorption_at_589_nm_per_μm": 0, "efficiency_of_an_ideal_solar_cell_0.5_μm_thick_by_direct_absorption_percent": 0.0}, "ground_state": {"method": "r²SCAN", "program": "dft", "energy_above_hull_meV_per_atom": 0, "magnetic_order": "none"}, "notes_on_the_results": {"notes": ["Every transition is moved up by 1.05 eV, which makes the least direct gap 5.95 eV, as in HSE06. That is also its band gap.", "The transition across r²SCAN's least direct gap, at Γ, is forbidden or nearly so: its Kane energy 2|p|²/m is under 0.01 eV. The first transition at that point whose mean Kane energy is 1 eV or more lies 0.32 eV higher.", "Direct absorption that is under 1 per μm, but can still matter in a thick piece, begins at the least direct gap of 5.95 eV.", "Some polarisation reaches 1 per μm at 6.28 eV, and at 6.46 eV all of them do, a spread of 0.18 eV. By axis, it is first reached at 6.28 eV across c and 6.46 eV along c.", "Up to 13 eV, the mean ε₂, smoothed, has peaks of 3.4 at 7.9 eV and 5.5 at 10.4 eV.", "The onsets share the error of HSE06's gap. In our tests on crystals other than halides to which it gave 4 to 6 eV, HSE06 missed 14 measured band gaps by 0.4 eV on average, nearly always too narrow, and 28 edges of absorption by as much, either way."]}, "run_times": {"this_property": ["HSE06 single point with band energies (24 atoms, 16 k-points, bands at 1 k-point): 29 s on 16 vCPUs (AMD EPYC).", "r²SCAN single point with independent-particle optics, 2 runs (24 atoms, 54 k-points): 37 s (1 k-point for the optics, 91 empty bands) and 7.3 min (114 empty bands) on 4 vCPUs (AMD EPYC).", "Together these used 39 vCPU-minutes."]}}